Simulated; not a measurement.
{"formula": "Tl4CaCd3F12", "space_group": "Im-3m", "property": "Bader charges", "method": {"name": "r²SCAN, with Bader's analysis of the density", "program": "our DFT code", "known_error": "In our tests on over 100 crystals, our DFT code's and VASP's mean charges of an element differed by 0.01 e in the median, and by about 0.3 e at most, in perchlorates, where our DFT code's match a calculation with all the electrons."}, "notes": ["A Bader charge is not an oxidation state: in a salt it's usually smaller, and in an alloy it also counts how the atoms share the space.", "Our own script averages the atoms' charges, and gives any maximum of the density on a bond between two like atoms of a non-metal or metalloid to those atoms.", "The values leave out spin–orbit coupling.", "The remaining notes are on the crystal's structure and ground state.", "Without spin–orbit coupling, the gap in r²SCAN of a halide of Tl or Pb is typically about 10% too narrow.", "With spin–orbit coupling a gap in r²SCAN is usually too narrow, so it needn't be nearer the real one than the gap without."], "structure": {"cell": {"a": 8.834}, "sites": [["Tl", "8c", 0.25, 0.25, 0.25], ["Ca", "2a", 0, 0, 0], ["Cd", "6b", 0, 0.5, 0.5], ["F", "12d", 0.25, 0, 0.5], ["F", "12e", 0.2506, 0, 0]], "relaxed_in": "r²SCAN", "starting_structure": "a calculated one from the Alexandria database"}, "values": {"mean_charges_e": {"Tl": 0.88, "Ca": 1.66, "Cd": 1.5, "F": -0.81}, "mean_basin_volumes_Å3": {"Tl": 28.8, "Ca": 11.0, "Cd": 13.5, "F": 14.8}}, "ground_state": {"method": "r²SCAN", "program": "our DFT code", "energy_above_hull_meV_per_atom": 17, "magnetic_order": "none"}, "run_times": {"this_property": ["Our DFT code, r²SCAN single point with Bader charges (20 atoms, 5×5×5 k-mesh): 23 s on 4 vCPUs (Intel Xeon)."]}}